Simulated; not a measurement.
{"formula": "Rb2NpO4", "space_group": "I4/mmm", "property": "orbital make-up of the electronic states", "method": {"name": "r²SCAN+U (U = 1 eV on Np), with Löwdin's projections of the states", "program": "dft", "known_error": "We haven't tested it with a U on an f shell, and without a U another choice of orbitals often changes a share by 10 to 60% of itself, and typically moves a centre by 0.1 eV, or by 0.3 for an early metal's d and 0.7 for a metal's p."}, "notes": ["The DFT code projects the states on free atoms' orbitals, made orthogonal by Löwdin's method, and our own script averages over energy, so counts and shares are approximate.", "A shell's centre is the mean energy of the middle 80% of its filled states, over all its element's atoms, and its marks are the means around their 10% and 90% points. Its count includes its share of the bonds, so a formally empty shell has one too.", "What a shell has below the lowest energy that is counted, as in the 2s bands of N, O and F, is left out, so its count can be short.", "Energies are from the valence-band top, and states are counted down to −12 eV, or −17 for Rb 4p. A shell may have gaps between its marks, so its centre is a mean and needn't be a level. Weight in a distant band can pull a mark far out, and the centre too.", "The U lowers the filled states of the shell that it acts on and raises the empty ones, so these figures depend on its size.", "In reality the 5f states of Np are much changed by spin–orbit coupling and by correlation, which are left out, so their figures are only a rough guide.", "The shares of the highest filled and the lowest empty state are means over any states that are degenerate with them. Those within 0.3 eV can differ, since a flatter band nearby can outweigh that state.", "The rest of the states lies in shells that aren't named, such as most elements' outer s, or in no orbital, as between the atoms. Most metals' empty p shells aren't projected on, so their neighbours' counts and shares take in part of that weight.", "The d shell of Np is wide enough to take in part of the neighbours' states, so its weight in the filled states can be too high.", "These states are calculated without spin–orbit coupling, which would split Rb 4p.", "The remaining notes are on the crystal's structure and ground state.", "The ground state's moments on neptunium are the spins alone, without the orbital moments that spin–orbit coupling brings. The real moments on neptunium, and their order, may be quite different, or they may vanish.", "With spin–orbit coupling a gap in r²SCAN+U is usually too narrow, so it needn't be nearer the real one than the gap without.", "r²SCAN+U can choose the wrong magnetic order, or give one to a crystal that really has none."], "caution": "The crystal's structure or ground state is in some doubt; see the notes after the results.", "structure": {"cell": {"a": 4.339, "c": 13.855}, "sites": [["Rb", "4e", 0, 0, 0.3479], ["Np", "2a", 0, 0, 0], ["O", "4c", 0, 0.5, 0], ["O", "4e", 0, 0, 0.1374]], "relaxed_in": "r²SCAN+U (U = 1 eV on Np)", "starting_structure": "a calculated one from the Materials Project"}, "values": {"filled_shells": {"Rb 4p": {"electrons_per_atom": 5.9, "centre_eV": -9.56, "lower_mark_eV": -9.8, "upper_mark_eV": -9.4}, "Np 6d": {"electrons_per_atom": 1.7, "centre_eV": -3.07, "lower_mark_eV": -5.2, "upper_mark_eV": -2.2}, "Np 5f": {"electrons_per_atom": 3.6, "centre_eV": -1.39, "lower_mark_eV": -2.6, "upper_mark_eV": -0.2}, "O 2p": {"electrons_per_atom": 4.7, "centre_eV": -2.03, "lower_mark_eV": -3.4, "upper_mark_eV": -0.5}}, "shares_within_0.3_eV_of_the_valence_band_top_percent": {"Np 5f": 58, "O 2p": 37, "the rest": 5}, "shares_within_0.3_eV_of_the_conduction_band_bottom_percent": {"Np 5f": 92, "O 2p": 5, "Np 6d": 1, "the rest": 3}, "shares_of_the_highest_filled_state_percent": {"O 2p": 77, "Np 5f": 12, "the rest": 11}, "shares_of_the_lowest_empty_state_percent": {"Np 5f": 94, "O 2p": 2, "the rest": 4}}, "ground_state": {"method": "r²SCAN+U", "program": "dft", "energy_above_hull_meV_per_atom": 0, "magnetic_order": "antiferromagnetic"}, "notes_on_the_results": {"notes": ["The highest energy at which Rb 4p holds most of the states is −9.37 eV, and the next band begins 5.30 eV above that.", "The remaining notes are on the crystal's structure and ground state.", "The electrons with a U may settle in several states, and this is the lowest that a search found in this cell."]}, "run_times": {"this_property": ["r²SCAN+U single point with density of states (14 atoms, 100 k-points, 900-point k-mesh for the density of states, spin-polarised): 59 s on 16 vCPUs (AMD EPYC)."]}}